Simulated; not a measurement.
{"formula": "Sr2MnGe2OS6", "space_group": "P-42_1m", "property": "band gap", "method": {"name": "HSE06, without phonons or spin–orbit coupling", "program": "dft", "known_error": "In our tests on eight chalcogenides of divalent manganese, HSE06 missed the measured gap by 0.3 eV on average, and was about 1 eV too narrow in the one oxide."}, "notes": ["Excitations within a partly filled d shell can absorb light far below this gap.", "The remaining notes are on the crystal's structure and ground state.", "r²SCAN can choose the wrong magnetic order, or give one to a crystal that really has none."], "structure": {"cell": {"a": 9.543, "c": 6.215}, "sites": [["Sr", "4e", 0.1577, 0.6577, 0.4956], ["Mn", "2a", 0, 0, 0], ["Ge", "4e", 0.3748, 0.8748, 0.0851], ["O", "2c", 0, 0.5, 0.7969], ["S", "4e", 0.3662, 0.8662, 0.7391], ["S", "8f", 0.062, 0.1795, 0.7483]], "relaxed_in": "r²SCAN", "starting_structure": "a measured one from the Crystallography Open Database"}, "values": {"band_gap_eV": 3.46, "gap_type": "direct", "valence_top_at": "Γ", "conduction_bottom_at": "Γ", "least_direct_gap_eV": 3.46}, "measured": ["Measured: band gap 3.2 eV (tetragonal).", "Measured: band gap 3.2 eV (powder, diffuse reflectance).", "Measured: band gap 3.51 eV (optical)."], "ground_state": {"method": "r²SCAN", "program": "dft", "energy_above_hull_meV_per_atom": 0, "band_gap_eV": 2.41, "magnetic_order": "antiferromagnetic"}, "run_times": {"this_property": ["HSE06 single point (24 atoms, 16 k-points, spin-polarised): 66 s on 16 vCPUs (AMD EPYC)."]}}